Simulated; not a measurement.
{"formula": "CaPtGa4", "space_group": "Cmcm", "property": "optical response and colour of a metal", "method": {"name": "r²SCAN", "program": "dft", "known_error": "In our tests on 21 metals, its reflectance near 633 nm missed the measured one by 4 percentage points in the median, but by 19 to 28 in copper, TiN and AuAl₂, and in an earlier test by 38 in VN."}, "notes": ["The spectrum is that of independent particles, without local fields or spin–orbit coupling. The free electrons' damping isn't calculated, but taken as 0.1 eV. The transitions between bands are smeared by 0.1 eV, and their lifetimes, which would smooth peaks and dips, are left out.", "A reflectance is a flat surface's at normal incidence, and the colour is that of its mirror reflection in daylight. They and ε are means over polarisations. The film is free-standing and has that mean ε, and the sunlight is AM1.5G. The sphere is far smaller than the wavelength, and a value for a range is a mean over photon energy.", "The lowest plasmon is taken as the first energy at which ε₁ rises through zero with an ε₂ under 2, or under 5 if that zero is sharp. The strongest peak of energy loss can lie far higher. Over 8 eV ε₁ often grazes zero, so the plasmon can be many eV wide, and another zero could have counted. Its energy hasn't been tested against measurement."], "structure": {"cell": {"a": 4.251, "b": 15.471, "c": 6.734}, "sites": [["Ca", "4c", 0, 0.3728, 0.25], ["Pt", "4c", 0, 0.72, 0.25], ["Ga", "4a", 0, 0, 0], ["Ga", "4c", 0, 0.5601, 0.25], ["Ga", "8f", 0, 0.1785, 0.0492]], "relaxed_in": "r²SCAN", "starting_structure": "a calculated one from the Alexandria database"}, "values": {"unscreened_plasma_energy_of_free_electrons_eV": 5.14, "least_unscreened_plasma_energy_over_polarisations_eV": 4.26, "polarisation_of_plasmon_and_onset": "along a", "lowest_plasmon_eV": 14.17, "interband_onset_eV": null, "reflectance_percent": {"450 nm": 61, "550 nm": 65, "633 nm": 66, "650 nm": 67}, "permittivity_at_633_nm": {"ε1": -9.9, "ε2": 22}, "interband_ε2": {"0.5 eV": 85, "0.75 eV": 63, "1 eV": 41, "1.25 eV": 29, "1.5 eV": 31, "2 eV": 21, "3 eV": 13, "5 eV": 6.3}, "plasmonic_quality_−ε1/ε2_at_633_nm": 0.44, "colour_CIELAB": {"L*": 84, "a*": -1, "b*": 3, "C*": 3}, "sunlight_absorbed_by_an_opaque_piece_percent": 32, "daylight_through_a_10_nm_film_percent": 19, "width_of_hyperbolic_range_eV": 0.0, "absorption_of_a_small_sphere_in_water_um2_per_um3": {"400 to 700 nm": 14, "700 to 1350 nm": 4.0}, "mean_interband_ε2_from_800_to_2500_nm": 47}, "ground_state": {"method": "r²SCAN", "program": "dft", "energy_above_hull_meV_per_atom": 35, "magnetic_order": "none"}, "notes_on_the_results": {"notes": ["The free electrons' plasma energy is 5.14 eV (6.1 along a, 4.3 along b and 4.9 along c). The plasmon is given for light polarised along a, where the crystal conducts best. With the transitions between bands, the lowest plasmon lies at 14.17 eV, where that polarisation's ε₁ rises through zero and ε₂, with the free electrons' part, is 0.59.", "For light polarised along a, the ε₂ of the transitions between bands is already over 1 at 0.3 eV, the lowest energy that is looked at, so no onset is given. A clear window, in which it stays under 1 just above the plasmon, is looked for only where the plasmon lies under 5 eV.", "At 633 nm, by axis, ε is −15 + 17i along a, −1.7 + 26i along b and −12 + 24i along c. Depending on the polarisation, it reflects 72% along a, 59% along b and 68% along c, a contrast of 13 points.", "The absorption of a small sphere of it in water has no strong, clear peak between 0.5 and 5 eV, but rises to 85 μm² per μm³ by 5 eV. The sphere's plasmon needs ε₁ near −3.5 and a small ε₂."]}, "run_times": {"this_property": ["r²SCAN single point with independent-particle optics (12 atoms, 320 k-points, 80-point k-mesh for the optics, 167 bands, k·p interpolation between the k-points): 2.3 min on 4 vCPUs (AMD EPYC)."]}}